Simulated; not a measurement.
{"formula": "ZnIn2TeS3", "space_group": "P1", "property": "dielectric response", "method": {"name": "r²SCAN perturbation theory for the field, and r²SCAN+rVV10 finite displacements for the vibrations, at 0 K", "program": "dft", "known_error": "In our tests against measurements, in r²SCAN, electronic permittivities of main-group and closed-shell compounds were typically 4% too high (65 crystals), and static ones under 20 were 4% off (85, mostly measured at room temperature)."}, "notes": ["The indices and the reflectance, at normal incidence, hold well below the gap and above the vibrations, and the polarisability is by Clausius and Mossotti's relation. A single permittivity is a mean over directions, and the single index and the reflectance follow from the mean electronic permittivity. The principal indices are listed lowest first, and the birefringence is their spread.", "Tensors have x along a and y in the plane of a and b, and a Born tensor is that of the atom at its site's listed position, with a row for each direction of the field. An element's sites are numbered in the structure's order.", "The listed frequencies are harmonic, at Γ and transverse, with each degenerate set given once. Stability away from Γ wasn't calculated.", "The static permittivity is for a cell that keeps its shape, so it leaves out any part from a piezoelectric strain.", "The values leave out spin–orbit coupling.", "The remaining notes are on the crystal's structure and ground state.", "The gap in r²SCAN+rVV10 is typically 20 to 30% too narrow, by our tests."], "values": {"static_permittivity": 9.88, "electronic_permittivity": 6.42, "ionic_permittivity": 3.46, "refractive_index": 2.53, "principal_refractive_indices": [2.511, 2.533, 2.555], "birefringence": 0.043, "reflectance_below_the_gap": 0.188, "electronic_polarisability_Å3_per_formula_unit": 28.1, "static_permittivity_tensor": [[9.52, -0.1, 0.43], [-0.1, 9.76, 0.23], [0.43, 0.23, 10.3]], "electronic_permittivity_tensor": [[6.37, 0.06, 0.01], [0.06, 6.43, -0.08], [0.01, -0.08, 6.45]], "born_charges_e": [{"site": "Zn", "mean": 2.04, "tensor": [[2.18, 0.34, 0], [-0.37, 2.08, 0.06], [-0.1, 0.07, 1.88]]}, {"site": "In1", "mean": 2.82, "tensor": [[2.82, -0.56, 0.11], [0.47, 2.99, -0.02], [0.15, -0.07, 2.66]]}, {"site": "In2", "mean": 2.83, "tensor": [[2.55, 0.19, -0.05], [-0.18, 2.59, -0.02], [0.13, 0.09, 3.34]]}, {"site": "Te", "mean": -1.2, "tensor": [[-1.26, 0.46, -0.4], [0.51, -1.09, -0.47], [-0.31, -0.37, -1.24]]}, {"site": "S1", "mean": -2.12, "tensor": [[-2.04, -0.37, -0.48], [-0.43, -2.1, 0.32], [-0.46, 0.51, -2.23]]}, {"site": "S2", "mean": -2.22, "tensor": [[-2.33, 0.36, 0.69], [0.36, -2.21, 0.52], [0.32, 0.22, -2.12]]}, {"site": "S3", "mean": -2.15, "tensor": [[-1.92, -0.44, 0.14], [-0.36, -2.25, -0.4], [0.28, -0.44, -2.29]]}], "infrared_active_frequencies_cm-1": [67, 77, 81, 88, 108, 119, 163, 170, 179, 210, 231, 240, 278, 291, 300, 307, 314, 316], "permittivity_that_each_adds": [0.06, 0.07, 0.08, 0.0, 0.1, 0.5, 0.2, 0.21, 0.15, 0.05, 0.2, 0.25, 0.7, 0.37, 0.37, 0.03, 0.1, 0.01], "other_optical_frequencies_cm-1": [], "highest_polar_longitudinal_frequency_cm-1": 340}, "structure": {"cell": {"a": 5.636, "b": 5.672, "c": 6.837, "alpha": 112.42, "beta": 112.2, "gamma": 91.64}, "sites": [["Zn", "1a", 0, 0, 0], ["In", "1a", 0.5124, 0.4818, 0.9941], ["In", "1a", 0.7378, 0.2176, 0.4791], ["Te", "1a", 0.1402, 0.6466, 0.703], ["S", "1a", 0.3581, 0.3534, 0.2422], ["S", "1a", 0.6344, 0.0946, 0.7533], ["S", "1a", 0.8934, 0.8575, 0.2417]], "relaxed_in": "r²SCAN+rVV10", "starting_structure": "a calculated one from the Open Quantum Materials Database"}, "ground_state": {"method": "r²SCAN+rVV10", "program": "dft", "energy_above_hull_meV_per_atom": 46, "magnetic_order": "none"}, "notes_on_the_results": {"notes": ["Of the 3.46 that the ions add to the mean permittivity, 0.70 comes from the vibration at 278 cm⁻¹ (kinetic energy 78% S and 15% In), 0.50 from that at 119 cm⁻¹ (52% In, 32% S and 12% Zn) and 0.37 from that at 291 cm⁻¹ (88% S). The polar vibrations' mean frequency, weighted by what each adds and taken over inverse squares, is 172 cm⁻¹. That leaves out those under 77 cm⁻¹, which together add only 0.06.", "The lowest optical vibration's kinetic energy is 47% In, 27% Te, 15% Zn and 12% S, and the highest one's 92% S."]}, "run_times": {"this_property": ["r²SCAN+rVV10 finite-difference Γ-point phonons with their ground state (7 atoms, 96 k-points): 99 s on 16 vCPUs (AMD EPYC).", "r²SCAN DFPT permittivity and Born charges with their ground state (7 atoms, 96 k-points, 294-point k-mesh for the density and further k-points of its own for the field's response): 72 s on 16 vCPUs (AMD EPYC).", "Together these used 46 vCPU-minutes."]}}